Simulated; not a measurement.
{"formula": "Ag2HgSiSe4", "space_group": "I-42m", "property": "Raman spectrum", "method": {"name": "harmonic modes at Γ, from force constants by displacements in r²SCAN+rVV10, and Born charges and Raman tensors by perturbation theory in r²SCAN, with Placzek's formula for a powder's areas at 532 nm and 300 K, off resonance", "program": "The DFT code, with our own scripts for the modes, their symmetries and their areas", "known_error": "In our tests on 40 insulators, half of 110 measured Raman lines were met within 1.4%, and nine in ten within 7%."}, "notes": ["Strongest means of largest area. Widths aren't calculated, and a narrow line may stand taller.", "Only a few kinds of bond are examined in naming a mode's motion, so it may also stretch others.", "Wavevectors q are in the reciprocal axes of the conventional cell.", "The values leave out spin–orbit coupling.", "The remaining notes are on the crystal's structure and ground state.", "r²SCAN+rVV10 puts Cu's and Ag's filled d levels too high, so such a compound's gap is typically 0.6 to 1.1 eV too narrow, and can close."], "caution": "Some of these results are doubtful; see the notes after them.", "structure": {"cell": {"a": 5.823, "c": 11.99}, "sites": [["Ag", "4d", 0, 0.5, 0.25], ["Hg", "2a", 0, 0, 0], ["Si", "2b", 0, 0, 0.5], ["Se", "8i", 0.2201, 0.2201, 0.3835]], "relaxed_in": "r²SCAN+rVV10", "starting_structure": "a calculated one, made by putting other elements into a structure from the Materials Project or the Crystallography Open Database and relaxing it with the learned potential PET-OMat"}, "values": {"lines_allowed_by_symmetry": 14, "strongest_line_cm-1": null, "strongest_line_percent_of_area": null, "strongest_line_efficiency_1e-9_per_cm_per_sr": null, "total_efficiency_1e-9_per_cm_per_sr": null, "lines": [{"frequency_cm-1": 8, "symmetry": "E", "area_percent_of_strongest": null, "kinetic_energy_and_motion": "Hg 42%, Ag 36%, Se 22%"}, {"frequency_cm-1": 34, "symmetry": "B1", "area_percent_of_strongest": null, "kinetic_energy_and_motion": "Ag 77%, Se 23%"}, {"frequency_cm-1": 41, "symmetry": "B2", "area_percent_of_strongest": null, "kinetic_energy_and_motion": "Hg 65%, Se 20%"}, {"frequency_cm-1": 60, "symmetry": "E", "area_percent_of_strongest": null, "kinetic_energy_and_motion": "Ag 77%, Se 19%"}, {"frequency_cm-1": 110, "symmetry": "E", "area_percent_of_strongest": null, "kinetic_energy_and_motion": "Se 45%, Ag 26%, Hg 24%; stretches Hg–Se and Ag–Se"}, {"frequency_cm-1": 127, "symmetry": "B2", "area_percent_of_strongest": null, "kinetic_energy_and_motion": "Ag 63%, Se 33%; stretches Ag–Se"}, {"frequency_cm-1": 158, "symmetry": "E", "area_percent_of_strongest": null, "kinetic_energy_and_motion": "Se 77%, Ag 16%; turns SiSe₄ groups"}, {"frequency_cm-1": 167, "symmetry": "A1", "area_percent_of_strongest": null, "kinetic_energy_and_motion": "Se 100%; bends SiSe₄ groups"}, {"frequency_cm-1": 172, "symmetry": "B2", "area_percent_of_strongest": null, "kinetic_energy_and_motion": "Se 89%; bends SiSe₄ groups"}, {"frequency_cm-1": 172, "symmetry": "E", "area_percent_of_strongest": null, "kinetic_energy_and_motion": "Se 80%, Ag 16%; bends SiSe₄ groups"}, {"frequency_cm-1": 190, "symmetry": "B1", "area_percent_of_strongest": null, "kinetic_energy_and_motion": "Se 77%, Ag 23%; bends SiSe₄ groups"}, {"frequency_cm-1": 219, "symmetry": "A1", "area_percent_of_strongest": null, "kinetic_energy_and_motion": "Se 100%; stretches Si–Se symmetrically"}, {"frequency_cm-1": 377, "symmetry": "E", "area_percent_of_strongest": null, "kinetic_energy_and_motion": "Si 83%, Se 16%; stretches Si–Se antisymmetrically"}, {"frequency_cm-1": 411, "symmetry": "B2", "area_percent_of_strongest": null, "kinetic_energy_and_motion": "Si 83%, Se 16%; stretches Si–Se antisymmetrically"}], "optical_modes_by_where_symmetry_allows_them": {"Raman": "2A1 + 2B1", "Raman and infrared": "4B2 + 6E", "neither Raman nor infrared": "A2"}, "mean_electronic_permittivity": 9.09}, "ground_state": {"method": "r²SCAN+rVV10", "program": "dft", "energy_above_hull_meV_per_atom": 29, "magnetic_order": "none"}, "notes_on_the_results": {"notes": ["In r²SCAN+rVV10 the least direct gap is only 0.39 eV, under our limit of 0.7 eV, below which a response of third order depends strongly on the gap, and may not be converged. So the lines' areas are unsettled, and nothing that rests on them counts as a value.", "Its lines under 50 cm⁻¹ aren't counted among the strongest, in the shares or in the efficiencies. They lie close to the laser's own line, and their areas go nearly as the inverse square of an unsure frequency. As calculated, and in percent of the strongest line above 50 cm⁻¹, those areas are 107 at 8, 34 at 34 and 255 at 41 cm⁻¹.", "By the unsettled areas, the line of largest area above 50 cm⁻¹, at 219 cm⁻¹ and of symmetry A1, has an efficiency of 7335 × 10⁻⁹ per cm and steradian, and 25% of the area of all the transverse lines above 50 cm⁻¹. Together, they have 28917 × 10⁻⁹ per cm and steradian.", "The line at 167 cm⁻¹ is 94% as strong as the strongest, so a small error could make them change places.", "In the vibration at 219 cm⁻¹, with the largest move of an atom taken as 0.1 Å, the first-order changes of length include +0.10 Å for Si–Se (2.29 Å long), −0.05 Å for Ag–Se (2.62 Å long) and −0.03 Å for Hg–Se (2.70 Å long).", "With a least direct gap of only 0.39 eV in r²SCAN+rVV10, the Raman strengths are rough, and in our test a gap of 1.2 eV gave ZnO the wrong strongest line. They grow fast as a gap narrows, so any error in the gap shows in them, and a laser of 2.33 eV that is near the real gap, or above it, gives other strengths, by resonance.", "The lowest frequency is too near zero to tell whether the crystal would distort, since for such a vibration a real one under 20 cm⁻¹ can't be told from an imaginary one.", "The polar mode at 8 cm⁻¹ is so soft that a small error in the forces would move it far.", "Polar modes are given at their transverse frequencies, with only the Raman area that is scattered within about 15 cm⁻¹ of those. Their longitudinal and oblique waves scatter at other frequencies, up to 419 cm⁻¹, and are left out of the lines, the total and the shares.", "Its harmonic spectrum, by frozen waves, has a mode of 13i cm⁻¹ at the zone-boundary point q = (0, 0, 1), so the crystal may distort at 0 K, and all of this is for the undistorted structure."]}, "run_times": {"this_property": ["r²SCAN+rVV10 finite-difference Γ-point phonons with their ground state, 2 runs (8 atoms): 66 s (200 k-points) and 3.6 min (800 k-points) on 16 vCPUs (AMD EPYC).", "r²SCAN DFPT permittivity and Born charges with their ground state (8 atoms, 200 k-points, further k-points of its own for the field's response): 39 s on 16 vCPUs (AMD EPYC).", "r²SCAN DFPT Raman tensors and χ⁽²⁾ with their ground state (8 atoms, 4×4×4 k-mesh, 9×9×9 k-mesh for the density and further k-points of its own for the field's response): 6.6 min on 16 vCPUs (AMD EPYC).", "Together these used 3.2 vCPU-hours."]}}